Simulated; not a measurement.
{"formula": "Ba2LaPt", "space_group": "Amm2", "property": "Bader charges", "method": {"name": "r²SCAN+rVV10, with Bader's analysis of the density", "program": "our DFT code", "known_error": "In our tests on over 100 crystals, our DFT code's and VASP's mean charges of an element differed by 0.01 e in the median, and by about 0.3 e at most, in perchlorates, where our DFT code's match a calculation with all the electrons."}, "notes": ["A Bader charge is not an oxidation state: in a salt it's usually smaller, and in an alloy it also counts how the atoms share the space.", "Our own script averages the atoms' charges, and gives any maximum of the density on a bond between two like atoms of a non-metal or metalloid to those atoms.", "The values leave out spin–orbit coupling."], "caution": "Some of these results are doubtful; see the notes after them.", "values": {"mean_charges_e": null}, "structure": {"cell": {"a": 4.009, "b": 4.313, "c": 19.721}, "sites": [["Ba", "2a", 0, 0, 0], ["Ba", "2b", 0.5, 0, 0.3112], ["La", "2a", 0, 0, 0.6594], ["Pt", "2b", 0.5, 0, 0.1443]], "relaxed_in": "r²SCAN+rVV10", "starting_structure": "a calculated one from the Alexandria database"}, "ground_state": {"method": "r²SCAN+rVV10", "program": "our DFT code", "energy_above_hull_meV_per_atom": 97, "magnetic_order": "ferromagnetic", "kind_of_order_is_decided_in_this_method": false}, "notes_on_the_results": {"notes": ["A run for this analysis departs from the ground state's: a moment differs by 0.18 μB. So one of the two isn't converged, or they are in different states. For that reason its figures, which follow, don't count as the crystal's values.", "Bader charges, in e, as each element's mean: Ba +0.54, La +0.88 and Pt −1.97.", "The atoms' regions have mean volumes, in Å³, of: Ba 48.3, La 35.2 and Pt 38.7.", "The remaining notes are on the crystal's structure and ground state.", "Another structure of this formula, one from Alexandria in space group P4/nmm, lies 74 meV per atom below the crystal.", "The magnetic order is undecided, since a rougher run with opposed spins, which are slight within the atomic spheres, ended near or below parallel spins and wasn't followed up. DFT often gives a metal weak moments that the real one lacks, so this one's may not be real."]}, "run_times": {"this_property": ["Our DFT code, r²SCAN+rVV10 single point with Bader charges, 2 runs (4 atoms, 1,248 k-points, spin-polarised): 3.9 to 4.6 min each on 16 vCPUs (Intel Xeon)."]}}